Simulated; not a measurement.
{"formula": "Mn3(P2O7)2", "space_group": "P-1", "property": "orbital make-up of the electronic states", "method": {"name": "r²SCAN+U (U = 1.7 eV on Mn), with Löwdin's projections of the states", "program": "our DFT code", "known_error": "In our tests on eleven compounds of Cr to Ni, VASP's U, which acts on other orbitals than our DFT code's, gave the d states 1 to 9 points more of the valence edge, in one made the lowest empty state another band's, and moved the d states' centre up by up to 0.4 eV and the anion's p down by up to 0.6 in the five where those were compared, while another choice of orbitals often changes a share by 10 to 60% of itself."}, "notes": ["Our DFT code projects the states on free atoms' orbitals, made orthogonal by Löwdin's method, and our own script averages over energy, so counts and shares are approximate.", "A shell's centre is the mean energy of the middle 80% of its filled states, over all its element's atoms, and its marks are the means around their 10% and 90% points. Its count includes its share of the bonds, so a formally empty shell has one too.", "Energies are from the valence-band top, and states are counted down to −12 eV. A shell may have gaps between its marks, so its centre is a mean and needn't be a level. Weight in a distant band can pull a mark far out, and the centre too.", "The U lowers the filled states of the shell that it acts on and raises the empty ones, so these figures depend on its size.", "The shares of the highest filled and the lowest empty state are means over any states that are degenerate with them. Those within 0.3 eV can differ, since a flatter band nearby can outweigh that state.", "The rest of the states lies in shells that aren't named, such as most elements' outer s, or in no orbital, as between the atoms. Most metals' empty p shells aren't projected on, so their neighbours' counts and shares take in part of that weight.", "The remaining notes are on the crystal's structure and ground state.", "In our tests on oxides, the gap in r²SCAN with a U missed measured ones by 0.5 eV on average, and was about as often too wide as too narrow.", "r²SCAN+U can choose the wrong magnetic order, or give one to a crystal that really has none."], "caution": "Some of these results are doubtful; see the notes after them.", "values": {"filled_shells": {"Mn 3d": {"electrons_per_atom": 5.0, "centre_eV": -3.98, "lower_mark_eV": -6.8, "upper_mark_eV": -1.5}, "P 3p": {"electrons_per_atom": 1.1, "centre_eV": -6.85, "lower_mark_eV": -10.4, "upper_mark_eV": -3.5}, "O 2p": {"electrons_per_atom": 5.0, "centre_eV": -4.51, "lower_mark_eV": -8.3, "upper_mark_eV": -2.0}}, "shares_within_0.3_eV_of_the_valence_band_top_percent": {"Mn 3d": 58, "O 2p": 34, "P 3p": 1, "the rest": 8}, "shares_within_0.3_eV_of_the_conduction_band_bottom_percent": {"Mn 3d": 53, "O 2p": 41, "P 3p": 1, "the rest": 5}, "shares_of_the_highest_filled_state_percent": {"Mn 3d": 56, "O 2p": 37, "the rest": 7}, "shares_of_the_lowest_empty_state_percent": {"Mn 3d": 54, "O 2p": 38, "P 3p": 2, "the rest": 6}, "other_spins_edge_below_the_valence_band_top_eV": 1.61, "other_spins_edge_above_the_conduction_band_bottom_eV": 2.26, "top_and_bottom_have_opposite_spins": false}, "structure": {"cell": {"a": 5.995, "b": 6.58, "c": 7.564, "alpha": 79.73, "beta": 73.62, "gamma": 74.79}, "sites": [["Mn", "1a", 0, 0, 0], ["Mn", "2i", 0.2467, 0.4675, 0.3378], ["P", "2i", 0.212, 0.6982, 0.6875], ["P", "2i", 0.3661, 0.3031, 0.9309], ["O", "2i", 0.061, 0.9019, 0.7644], ["O", "2i", 0.0811, 0.6141, 0.5734], ["O", "2i", 0.2161, 0.5353, 0.8713], ["O", "2i", 0.2458, 0.1468, 0.8872], ["O", "2i", 0.3367, 0.2964, 0.1358], ["O", "2i", 0.3771, 0.7165, 0.18], ["O", "2i", 0.46, 0.7008, 0.5747]], "relaxed_in": "r²SCAN+U (U = 1.7 eV on Mn)", "starting_structure": "a calculated one from the Materials Project"}, "ground_state": {"method": "r²SCAN+U", "program": "our DFT code", "energy_above_hull_meV_per_atom": 60, "magnetic_order": "ferromagnetic", "kind_of_order_is_decided_in_this_method": false}, "notes_on_the_results": {"notes": ["What a shell has below the lowest energy that is counted, as in the 2s bands of N, O and F, is left out, so its count can be short. That limit may run through a band here, so the marks and centres of P 3p may depend on it.", "The remaining notes are on the crystal's structure and ground state.", "Another structure of this formula, one from the Materials Project in space group P2_1/c, lies 36 meV per atom below the crystal.", "The magnetic order is undecided, since the lowest states are too close to rank with confidence.", "The gap depends on the order: in r²SCAN+U and on the same k-points, another state, with opposed spins and no net moment, has a gap of 0.27 eV.", "The electrons with a U may settle in several states, and this is the lowest that a search found in this cell."]}, "run_times": {"this_property": ["Our DFT code, r²SCAN+U single point with density of states (21 atoms, 210 k-points, 720-point k-mesh for the density of states, spin-polarised): 4.1 min on 16 vCPUs (AMD EPYC)."]}}